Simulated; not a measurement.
{"formula": "In3AlO6", "space_group": "R-3", "property": "lattice thermal conductivity", "of": {"temperature_K": 300}, "method": {"name": "the phonons' Boltzmann equation with three-phonon, four-phonon and isotope scattering, and wave-like tunnelling between branches, on forces from r²SCAN", "program": "The DFT code, phono3py 4.13 and FourPhonon 1.3, with our own scripts for the force constants", "known_error": "In our test of r²SCAN near 300 K on 44 crystals that are bonded in three dimensions, it lay typically 13% above single crystals' measured values and 50% above polycrystals', and one in ten was off by a factor of 2."}, "notes": ["In and Al are ordered here on sites with like surroundings, over which a real sample may mix them at random. The conductivity is the ordered model's. Scattering by disorder is left out, so the disordered alloy's may be several times lower, above all where it mixes unlike masses.", "The conductivity is a mean over directions, for the perfect lattice as it is at 0 K, whether or not that survives to this temperature.", "The force constants were fitted to the forces in 70 randomly displaced supercells, with Born charges found by perturbation theory with r²SCAN.", "The strongest bonds set the cubic forces' share, which says little of a loosely held atom.", "The carriers' medians are weighted by the heat that each mode carries, and that of the free path needn't be the product of the other two. These medians follow whichever modes still carry the heat, so more scattering can raise them.", "Branches are counted from the lowest at each wavevector.", "The phonons' mesh has 375 wavevectors, and a listed mode's share of the heat is that of all its equivalent wavevectors together. The modes nearest Γ also stand for the longer waves that the mesh misses, so their shares, and those of the lowest frequencies, depend on the mesh.", "Tunnelling between branches is in the conductivity, and is left out of the shares of the heat and of the medians.", "The grains' walls are taken to scatter every phonon. The values by axis within one grain have the bulk crystal's tunnelling.", "An element's sites are numbered in the order in which the structure lists them.", "Wavevectors q are in the reciprocal axes of the conventional cell.", "The remaining notes are on the crystal's structure and ground state.", "The gap of an oxide of Zn, Cd, In or tetravalent Sn in r²SCAN is often half the real one."], "structure": {"cell": {"a": 8.851, "c": 10.459}, "sites": [["In", "18f", 0.0422, 0.267, 0.2066], ["Al", "3a", 0, 0, 0], ["Al", "3b", 0, 0, 0.5], ["O", "18f", 0.0246, 0.1979, 0.4031], ["O", "18f", 0.0265, 0.1829, 0.8877]], "relaxed_in": "r²SCAN", "starting_structure": "a calculated one from the Alexandria database"}, "values": {"conductivity_W_per_m_K": 13, "conductivity_by_axis_W_per_m_K": {"a": 14, "b": 14, "c": 11}, "isotopically_pure_conductivity_W_per_m_K": 13, "conductivity_in_100_nm_grains_W_per_m_K": 6.0, "conductivity_by_axis_within_one_100_nm_grain_W_per_m_K": {"a": 6.5, "b": 6.5, "c": 5.2}, "frequency_below_which_heat_is_carried_in_100_nm_grains_cm-1": {"50%": 78, "90%": 168}, "percent_of_heat_by_the_lowest_three_branches_in_100_nm_grains": 75, "lattice_thermal_diffusivity_mm2_per_s": 4.8, "isochoric_heat_capacity_MJ_per_m3_K": 2.67, "heat_carriers": {"median_free_path_nm": 130, "median_speed_km_per_s": 3.3, "median_lifetime_ps": 33, "percent_of_heat_capacity_that_carries_half_the_heat": 0.44}, "frequency_below_which_heat_is_carried_cm-1": {"50%": 59, "90%": 118}, "percent_of_heat_by_frequency_cm-1": {"0 to 40": 25, "40 to 60": 25, "60 to 80": 24, "80 to 100": 11, "100 to 120": 5, "120 to 140": 3, "140 to 160": 1, "160 to 180": 1, "over 180": 4}, "percent_of_heat_by_branch": {"1": 25, "2": 34, "3": 29, "4": 2, "5": 2, "6": 1, "7 to 60": 8}, "modes_that_carry_the_most_heat": [{"branch": 3, "at": "q = (1/5, 0, 0)", "equivalent_wavevectors": 6, "frequency_cm-1": 59, "speed_km_per_s": 6.6, "lifetime_ps": 50, "percent_of_heat": 9.7}, {"branch": 2, "at": "q = (1/5, 0, 0)", "equivalent_wavevectors": 6, "frequency_cm-1": 34, "speed_km_per_s": 3.9, "lifetime_ps": 110, "percent_of_heat": 7.5}, {"branch": 3, "at": "q = (0, 1/5, 1/5)", "equivalent_wavevectors": 6, "frequency_cm-1": 72, "speed_km_per_s": 6.4, "lifetime_ps": 34, "percent_of_heat": 5.1}, {"branch": 3, "at": "q = (1/5, 0, 1/5)", "equivalent_wavevectors": 6, "frequency_cm-1": 69, "speed_km_per_s": 6.2, "lifetime_ps": 28, "percent_of_heat": 3.9}, {"branch": 2, "at": "q = (1/5, 0, 1/5)", "equivalent_wavevectors": 6, "frequency_cm-1": 40, "speed_km_per_s": 3.9, "lifetime_ps": 58, "percent_of_heat": 3.1}, {"branch": 3, "at": "q = (0, 0, 1/5)", "equivalent_wavevectors": 2, "frequency_cm-1": 39, "speed_km_per_s": 6.1, "lifetime_ps": 72, "percent_of_heat": 2.9}, {"branch": 1, "at": "q = (1/5, 0, 0)", "equivalent_wavevectors": 6, "frequency_cm-1": 27, "speed_km_per_s": 3.1, "lifetime_ps": 65, "percent_of_heat": 2.8}, {"branch": 1, "at": "q = (1/5, 0, 1/5)", "equivalent_wavevectors": 6, "frequency_cm-1": 37, "speed_km_per_s": 3.3, "lifetime_ps": 70, "percent_of_heat": 2.8}], "heat_capacity_weighted_anharmonic_linewidth_percent_of_frequency": 1.7, "cubic_forces_at_classical_thermal_displacements_percent_of_harmonic": 14, "four_phonon_percent_of_heat_carrying_phonons_scattering": 3, "tunnelling_percent_of_conductivity": 4}, "ground_state": {"method": "r²SCAN", "program": "dft", "energy_above_hull_meV_per_atom": 25, "magnetic_order": "none"}, "notes_on_the_results": {"notes": ["The conductivity would be 3% higher without four-phonon scattering, and unchanged in the relaxation-time approximation.", "Our own correction for the longest sound waves, which phono3py's mesh samples poorly, gives 18% of the conductivity.", "Tunnelling isn't calculated again for the mean values without four-phonon scattering, with one isotope of each element and in grains, but is held at 0.53 W/(m K).", "By the fitted force constants, the lowest optical mode at Γ is 114 cm⁻¹, with 88% of its kinetic energy on In and 10% on O; and the lowest mode of the waves that double the cell, at q = (1/2, 0, 1/2), is 81 cm⁻¹, with 82% of its kinetic energy on In and 14% on O (10% on O1).", "A separate calculation of its harmonic spectrum, by frozen waves, found no imaginary mode at its own wavevectors."]}, "run_times": {"this_property": ["Drawing of randomly displaced supercells: 2 s on 4 vCPUs (Intel Xeon).", "r²SCAN single point, 68 runs: from 9 s (80 atoms, 4 k-points) to 30 s (100 atoms, 4 k-points) on 16 vCPUs, summing to 16 min.", "r²SCAN single point, 6 runs (60 atoms, 4 k-points): 23 to 58 s each on 4 vCPUs, summing to 4.0 min.", "r²SCAN DFPT permittivity and Born charges with their ground state (20 atoms, 81 k-points, further k-points of its own for the field's response): 4 s on one H100 GPU.", "phono3py and FourPhonon, phonon Boltzmann transport with three-phonon scattering and randomly sampled four-phonon processes, after a fit of force constants to given forces (20 atoms, 375 three-phonon q-points): 4.7 min on 16 vCPUs (AMD EPYC).", "Together these used 5.7 vCPU-hours and 4 s of an H100."]}}